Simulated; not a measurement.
{"series": "Core levels of the products of the adsorption of the hydrides of Ge, As, Se and Br on bare monoclinic HfO₂(001)", "what_changes": "the element", "about": "These values are gathered from the members' own records, and the series may have further members that aren't given here. A pair of members is compared in the methods that have both. The methods disagree on it if two put it in opposite orders, each by more than any stated margin, and it's otherwise too close to tell if one is within that margin. Signs are counted likewise. A percentage is null where the mean size is within the margin. Agreement between methods doesn't show that they're right.", "quantities": [{"quantity": "shift of the named atom's line from the free molecule's, in eV", "methods_and_checks": ["Plane-wave PAW DFT in VASP 6.6.1, as the difference of total energies with and without a core hole, corrected on a surface for the hole's periodic images. Each functional takes the same structure, which r²SCAN+rVV10 in our DFT code relaxed, mostly from a learned potential's proposal. Each element's binding energies are tied to one measured line, so the functionals' agreement on their size shows little, and it's their changes between members that test them. The runs have a frozen core, and on our test molecules r²SCAN's 2p shifts of Al, Si, P and S were on average 6 to 7% larger than all-electron PySCF's, by up to 0.6 eV, and some metals' were off by as large a share or more. A small shift whose initial- and final-state parts nearly cancel can be off by a larger one. A member with unlike atoms of an element gives the sort that its note names. Unless the quantity names an element, that atom can be of another element from one member to the next, as the one that binds comes first. Outside metals each face has its own zero, its vacuum level, so a change of binding energy between faces includes that of their potentials, and spectra wouldn't show it as it stands. Members can differ in their site and coverage, and their own records have the known errors."], "members": [{"member": "GeH4", "note": "3d5/2 of Ge in GeH3, bonded to 3 H, and to O of the surface; counted from free GeH4's Ge bonded to 4 H; its sort is unchecked against measurements", "r²SCAN": -0.23, "HSE06": -0.18, "PBEsol": -0.28}, {"member": "HBr", "note": "3d5/2 of Br, bonded to Hf of the surface; counted from free HBr's Br bonded to H; its sort is unchecked against measurements", "r²SCAN": -2.65, "HSE06": -2.63, "PBEsol": -2.61}], "agreement": {"margin": 0.1, "all methods": {"on_each_member's_sign": {"agree": 2, "disagree": 0}, "on_each_pair's_order": {"agree": 1, "disagree": 0}}, "HSE06 against r²SCAN": {"on_each_member's_sign": {"agree": 2, "disagree": 0}, "on_each_pair's_order": {"agree": 1, "disagree": 0}, "mean_difference": 0.035, "mean_absolute_difference_as_percent_of_the_mean_size": 2.4, "mean_absolute_difference_in_changes_between_members_as_percent_of_their_mean_size": 1.2}, "PBEsol against r²SCAN": {"on_each_member's_sign": {"agree": 2, "disagree": 0}, "on_each_pair's_order": {"agree": 1, "disagree": 0}, "mean_difference": -0.005, "mean_absolute_difference_as_percent_of_the_mean_size": 3.1, "mean_absolute_difference_in_changes_between_members_as_percent_of_their_mean_size": 3.7}}}, {"quantity": "shift from the substrate's own line, of a surface atom that the species has changed, in eV", "methods_and_checks": ["Plane-wave PAW DFT in VASP 6.6.1, as the difference of total energies with and without a core hole, corrected on a surface for the hole's periodic images. Each functional takes the same structure, which r²SCAN+rVV10 in our DFT code relaxed, mostly from a learned potential's proposal. Each element's binding energies are tied to one measured line, so the functionals' agreement on their size shows little, and it's their changes between members that test them. The runs have a frozen core, and on our test molecules r²SCAN's 2p shifts of Al, Si, P and S were on average 6 to 7% larger than all-electron PySCF's, by up to 0.6 eV, and some metals' were off by as large a share or more. A small shift whose initial- and final-state parts nearly cancel can be off by a larger one. A member with unlike atoms of an element gives the sort that its note names. Unless the quantity names an element, that atom can be of another element from one member to the next, as the one that binds comes first. Outside metals each face has its own zero, its vacuum level, so a change of binding energy between faces includes that of their potentials, and spectra wouldn't show it as it stands. Members can differ in their site and coverage, and their own records have the known errors."], "members": [{"member": "GeH4", "note": "1s of surface O bonded to Hf, and to Ge of the species; its sort is unchecked against measurements", "r²SCAN": 0.16, "HSE06": 0.12, "PBEsol": 0.13}, {"member": "HBr", "note": "4f7/2 of surface Hf bonded to 4 O, and to Br of the species; its sort is unchecked against measurements", "r²SCAN": -0.07, "HSE06": -0.07, "PBEsol": -0.04}], "agreement": {"margin": 0.1, "all methods": {"on_each_member's_sign": {"agree": 1, "disagree": 0, "too_close_to_tell": 1}, "on_each_pair's_order": {"agree": 1, "disagree": 0}}, "HSE06 against r²SCAN": {"on_each_member's_sign": {"agree": 1, "disagree": 0, "too_close_to_tell": 1}, "on_each_pair's_order": {"agree": 1, "disagree": 0}, "mean_difference": -0.02, "mean_absolute_difference_as_percent_of_the_mean_size": 17.4, "mean_absolute_difference_in_changes_between_members_as_percent_of_their_mean_size": 17.4}, "PBEsol against r²SCAN": {"on_each_member's_sign": {"agree": 1, "disagree": 0, "too_close_to_tell": 1}, "on_each_pair's_order": {"agree": 1, "disagree": 0}, "mean_difference": 0.0, "mean_absolute_difference_as_percent_of_the_mean_size": 26.1, "mean_absolute_difference_in_changes_between_members_as_percent_of_their_mean_size": 26.1}}}]}